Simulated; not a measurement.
{"step": "CHNHC* → CHNC* + H*", "face": "Ir(111)", "about": "Part of a network of reactions for the thermal atomic layer deposition of Ir on itself. The slab was cut from the crystal at rev-vdW-DF2's lattice (a = 3.859 Å), and is 11.1 Å thick, with its lowest 67% of atoms held. In rev-vdW-DF2's tests of this slab with Cl, CO and an adatom, a finer k-mesh than the energies' moved an energy of adsorption by up to 0.02 eV (1.0%), a wider cell (where the site was the same) by 0.05 eV (2.3%), and more held layers by 0.06 eV (2.9%), where the percentages are of those energies' mean size.", "method": "Plane-wave PAW DFT in our DFT code. rev-vdW-DF2 made the structures and vibrations, from starts that learned potentials proposed, and r²SCAN+rVV10, optB88-vdW and RPBE are single points on those structures. optB88-vdW is close kin to rev-vdW-DF2, so their agreement shows little, and RPBE has no dispersion, so it binds large fragments too weakly. A star marks what is adsorbed. Each fragment is alone in its cell on a clean face, where a film that grows is crowded and rough. Energies are electronic, with no zero-point energy unless they say so. The slab is Ir96, with its lowest 64 atoms held, in a cell of 1.03 nm² by 27.5 Å, with a dipole correction. Its k-mesh is 2×2 shifted for structures and 3×3 shifted for energies, which are extrapolated from a Gaussian smearing of 0.2 eV. Each energy had a search for lower electronic states. rev-vdW-DF2's also tested for a magnet, and the other methods have spin only where it found one. Wavenumbers are with the slab held still, so by the reduced mass the stretch of a bond to one of its atoms is too low, by up to about half where that atom is much the lighter. Reactants and products are each at their lowest found, and apart, from runs that aren't among those timed here. Atoms count as bonded within 1.22 times the sum of their covalent radii plus 0.1 Å, and hollows of different stacking aren't told apart.", "search": "The learned potential PET-MAD began 18 scans and 40 guesses with the bonds half made, and refined the lowest, which it also tried at 24 other places. Another learned potential climbed from 32 copies of the lowest tops. DFT tried 4 of the lowest paths, and a lower one may exist. Moves between sites and conformers are taken to be faster than the step. One calculator jumped between all these structures, which is the likely cause of any warning on its trajectory's energy.", "known_errors": ["Against 15 barriers of small molecules on Ru, Rh, Ir and NiAl, derived from measurements (three are those of functionals that match molecular beams, one of them RPBE), the mean absolute error was 0.41 eV (46% of the mean size) in rev-vdW-DF2, 0.50 (55%) in r²SCAN+rVV10, 0.35 (39%) in optB88-vdW and 0.16 (18%) in RPBE. On average rev-vdW-DF2 put the 7 from the gas 0.56 eV (77%) too low, the 5 splittings on the surface 0.29 eV (31%) too low and the 3 recombinations 0.28 eV (22%) too high. In rev-vdW-DF2, 29 differences between them of over 0.2 eV (0.87 on average) were 58% off, and 86% had the right sign. So rev-vdW-DF2 missed our pass mark (0.2 eV and 25%, with differences under 50% off and 85% right in sign). RPBE met it. Trends between faces are barely tested. No measured case had a halogen, a precursor or a large ligand, or was on Mo or a silicide.", "A random 162 steps were searched again on PET-MAD alone, about three times as hard and from another seed. In rev-vdW-DF2 its top was over 0.1 eV lower (about 14% of a typical barrier) in 24, and that much higher in 11. Only 10 of the lower ones were converged saddles that lead to the products, and those were at most 0.5 eV lower.", "As a test of the program alone, VASP made r²SCAN+rVV10 single points on the same structures for 1099 steps of smaller fragments without spin. Its barriers differed from our DFT code's by a mean 0.004 eV (0.6% of their mean size), and by at most 0.03."], "outcome": "The top is a saddle that was converged on DFT's forces, with a negative curvature along its mode. DFT relaxations from its two sides gave the structures before and after it. Those could stop at 0.05 eV/Å, so either may be a shelf and no true minimum.", "top_above_the_reactants_eV": {"rev-vdW-DF2": 1.38, "r²SCAN+rVV10": 1.34, "optB88-vdW": 1.47, "RPBE": 1.53, "range": "0.19 eV, 13% of their mean size (0.13 eV without RPBE)"}, "reaction_energy_eV": {"rev-vdW-DF2": 0.27, "r²SCAN+rVV10": 0.22, "optB88-vdW": 0.23, "RPBE": 0.24, "range": "0.05 eV, 21% of their mean size (0.05 eV without RPBE)", "signs": "agree"}, "rates": {"about": "By transition-state theory, at kT/h over the highest in free energy of the top and the two sides, with no tunnelling, diffusion or count of equivalent paths. Where two fragments meet, a constant is per site, and is to be multiplied by both coverages. The adsorbate's atoms vibrate harmonically on a rigid slab, with imaginary modes and those under 50 cm⁻¹ raised to that, which understates the entropy of what is loosely bound.", "°C": [200, 300, 400], "forward": {"rev-vdW-DF2_zero_point_change_to_the_top_eV": -0.2, "rev-vdW-DF2_prefactor_over_the_top_at_300_°C_per_s": "5.3e+12", "log10_rate_constant_per_s": {"rev-vdW-DF2": [0.0, 2.3, 3.9], "r²SCAN+rVV10": [0.4, 2.6, 4.2], "optB88-vdW": [-0.9, 1.5, 3.2], "RPBE": [-1.5, 1.0, 2.8], "range": [1.9, 1.6, 1.4], "range_without_RPBE": [1.3, 1.1, 1.0]}}, "backward": {"rev-vdW-DF2_zero_point_change_to_the_top_eV": -0.04, "rev-vdW-DF2_prefactor_over_the_top_at_300_°C_per_s": "1.9e+12", "log10_rate_constant_per_s": {"rev-vdW-DF2": [0.9, 2.9, 4.3], "r²SCAN+rVV10": [0.7, 2.7, 4.2], "optB88-vdW": [-0.5, 1.7, 3.3], "RPBE": [-1.1, 1.3, 2.9], "range": [2.0, 1.6, 1.4], "range_without_RPBE": [1.4, 1.2, 1.0]}}}, "in_rev-vdW-DF2": {"apart": {"CHNHC*": "C to 3 Ir; C to 1 Ir", "CHNC*": "C to 3 Ir; C to 1 Ir", "H*": "H to 1 Ir"}, "along_the_path": {"before": {"eV_against_the_top_on_the_structures_mesh": -1.06, "parting_N2–H3_Å": 1.03, "bonded": "C to 3 Ir; N to 1 Ir; C to 2 Ir"}, "top": {"eV_against_the_top_on_the_structures_mesh": 0.0, "parting_N2–H3_Å": 1.51, "bonded": "C to 3 Ir; N to 1 Ir; H to 1 Ir; C to 2 Ir"}, "after": {"eV_against_the_top_on_the_structures_mesh": -0.74, "parting_N2–H3_Å": 3.44, "bonded": "C to 3 Ir; N to 1 Ir; H to 2 Ir; C to 2 Ir"}}, "at_the_top": {"bonds_to_the_slab_Å": {"C1–Ir(s)": [1.94, 2.03, 2.21], "N2–Ir(s)": [2.29], "H3–Ir(s)": [1.69], "C4–Ir(s)": [2.04, 2.14]}, "own_bonds_Å": {"C1–N2": 1.36, "N2–C4": 1.49, "C4–H5": 1.1}, "bader_charge_e": -0.48, "bader_charges_e": {"C1": 0.09, "N2": -0.85, "H3": 0.15, "C4": 0.03, "H5": 0.09}, "work_function_eV": {"clean": 5.75, "with_it": 5.46}, "d_band_centre_of_the_bonded_atoms_when_clean_eV": -2.13, "largest_move_of_a_slab_atom_Å": 0.22, "wavenumbers_cm-1": "1034i 268 300 379 413 467 583 605 631 765 829 1114 1225 1751 3009", "structure_Å": "C1 0.00 0.00 1.30; N2 -1.09 -0.05 2.11; H3 -1.99 1.10 1.73; C4 -1.57 -1.40 1.70; H5 -1.63 -2.09 2.55; Ir(s) -0.09 -1.68 0.17; Ir(s) -1.61 0.92 0.10; Ir(s) 1.29 0.85 0.12; Ir(s) -2.86 -1.55 0.13"}}, "run_times": ["a search for a fragment's poses with the learned potential PET-MAD (101 atoms): 301 s on 16 vCPUs (AMD EPYC).", "a search for a step's saddles with the learned potential PET-MAD (101 atoms): 1,477 s on 16 vCPUs (Intel Xeon).", "rev-vdW-DF2 search for a saddle and its ends in our DFT code, with the learned potential PET-MAD choosing the steps, 2 runs (101 atoms): 1,086 to 2,388 s each on 16 vCPUs (AMD EPYC, Intel Xeon).", "rev-vdW-DF2 relaxation of a slab in our DFT code (96 atoms): 58 s on 16 vCPUs (AMD EPYC).", "rev-vdW-DF2 single point on a slab in our DFT code, with a search for lower electronic states, 3 runs (96 to 101 atoms): 30 to 458 s each on 16 vCPUs (AMD EPYC).", "r²SCAN+rVV10 single point on a slab in our DFT code, with a search for lower electronic states, 2 runs (96 to 101 atoms): 206 to 237 s each on 16 vCPUs (AMD EPYC).", "optB88-vdW single point on a slab in our DFT code, with a search for lower electronic states, 2 runs (96 to 101 atoms): 52 to 70 s each on 16 vCPUs (AMD EPYC).", "RPBE single point on a slab in our DFT code, with a search for lower electronic states, 2 runs (96 to 101 atoms): 39 to 60 s each on 16 vCPUs (AMD EPYC).", "searches for saddles and their ends with a learned potential, and not DFT (101 atoms): 6 s on one shared H100.", "rev-vdW-DF2 force constants of an adsorbate by finite differences in our DFT code (101 atoms): 676 s on 16 vCPUs (AMD EPYC)."]}